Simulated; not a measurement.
{"formula": "Ba2AgAs", "space_group": "Fm-3m", "property": "spin–orbit splittings at the band edges", "method": {"name": "r²SCAN with spin–orbit coupling", "program": "dft", "known_error": "In our tests on 11 semiconductors with no atom heavier than tellurium, r²SCAN's split-off energies were typically 5% under the measured ones (in Carrier and Wei, arXiv:cond-mat/0403409), while its gaps are usually too narrow, and its spin splittings have had only one test against measurement (Sakano et al., arXiv:1205.3005)."}, "notes": ["The bands, and so the gap, were made self-consistent with spin–orbit coupling, with no atom moved.", "The crystal has an inversion, which with time reversal keeps every level twofold, so no band's spins are split.", "Coordinates of k are in the reciprocal axes of the conventional cell."], "caution": "The crystal's structure or ground state is in some doubt; see the notes after the results.", "structure": {"cell": {"a": 7.969}, "sites": [["Ba", "8c", 0.25, 0.25, 0.25], ["Ag", "4a", 0, 0, 0], ["As", "4b", 0.5, 0.5, 0.5]], "relaxed_in": "r²SCAN+rVV10", "starting_structure": "a calculated one from the Alexandria database"}, "values": {"r²SCAN_gap_without_the_coupling_eV": 0.45, "r²SCAN_gap_with_the_coupling_eV": 0.45, "valence_top_at": "near k = (0.36, 0.36, 0.36)", "conduction_bottom_at": "near k = (0.45, 0, 0)", "valence_spin_splitting_meV": 0, "valence_spin_splitting_coefficient_α_eV_Å": 0, "conduction_spin_splitting_meV": 0, "conduction_spin_splitting_coefficient_α_eV_Å": 0}, "ground_state": {"method": "r²SCAN+rVV10", "program": "dft", "energy_above_hull_meV_per_atom": 79, "magnetic_order": "none"}, "notes_on_the_results": {"notes": ["Without the coupling, neither edge is a threefold level that lies clear of the other bands, so no split-off energy is given.", "The remaining notes are on the crystal's structure and ground state.", "In r²SCAN+rVV10, a gap as narrow as this crystal's is often half the real one, or less."]}, "run_times": {"this_property": ["r²SCAN single point, 2 runs (4 atoms): 6 s (4×4×4 k-mesh) and 6 s (7×7×7 k-mesh) on 4 vCPUs (AMD EPYC).", "r²SCAN single point with band energies, 4 runs (4 atoms, 6×6×6 k-mesh): from 6 s (bands at 13 k-points) to 11 s (bands at 40 k-points) on 4 vCPUs (AMD EPYC), summing to 31 s.", "r²SCAN+SOC single point with band energies (4 atoms, 5×5×5 k-mesh, with a search for the band edges over many further k-points): 7 s on 16 vCPUs (AMD EPYC).", "Together these used 4.7 vCPU-minutes."]}}